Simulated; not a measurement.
{"material": "amorphous Hf₃₉Y₂₃Ta₂₂Zr₁₆ oxide", "family": "amorphous high-κ oxides", "design": {"base": "Hf", "second": "Zr", "second_percent": 16, "third": "Ta", "third_percent": 22, "fourth": "Y", "fourth_percent": 23, "nitrogen": 0}, "nominal_atomic_percent": {"Hf": 13.02, "O": 66.61, "Ta": 7.35, "Y": 7.68, "Zr": 5.34}, "method": "One cell of this glass, which learned potentials quenched from the melt and DFT then relaxed. One cell's values scatter about the glass's. Springs kept the hot anions from pairing. So fast a quench leaves more disorder than a real glass has, and the composition may really crystallise or unmix. VASP then calculated the cells in r²SCAN+rVV10 at one k-point, without spin. A cell counts as relaxed if no force is over 0.15 eV/Å. A learned potential proposes how the ions follow a strain or a field, and directions in which it slides are pinned. That can leave one cell's modulus a fifth too high. The moduli are Voigt's averages, an upper bound. Neighbours are counted within 1.32 times the cation's usual distance to its three nearest anions, and their means are over the cations. The mean bond length averages each kind of bond's median. The formation energy is from the elements' crystals and molecules, whose runs had their own cutoff and k-meshes, with no correction. The electrons' responses are plain r²SCAN's. The spectrum is of independent electrons on a finer mesh, with the empty bands raised by HSE06's shift. Tauc's line is fitted where α is 30,000 to 200,000 per cm, and no gap is given where it ends well below the cells' lowest transitions. The index is at 633 nm, from ε∞ in a finite field, with that spectrum's dispersion.", "check_against_measurements": {"summary": "Against measurements on dense films and bulk glasses of oxides and oxynitrides, this method's mean error, and its root-mean-square error in a change, were: density 1% low and 5% (45 cases); Young's modulus 18% low and 21% (29 cases); index 1% high and 3% (34 cases); dielectric constant κ 3% low and 37% (76 cases); Tauc gap 13% low and 23% (31 cases, and 1 with no value). Over amorphous materials of all sorts, they were 1% high and 2% for 50 bond lengths, and 1% high and 13% for 53 coordination numbers. No formation energy or thermal conductivity was compared.", "properties": {"density": {"bar": "met", "least_change_taken_as_resolved": "12%"}, "Young's modulus": {"bar": "missed, with an error in a change of 21% (23% among films), against a bar of 11% and 64% for predicting no change", "least_change_taken_as_resolved": "26%"}, "refractive index": {"bar": "missed, with an error in a change of 4.1% among films, against a bar of 3.5% and 19% for predicting no change", "least_change_taken_as_resolved": "7%"}, "dielectric constant κ": {"bar": "missed, with an error in a change of 37% (45% among films), against a bar of 15% and 90% for predicting no change", "least_change_taken_as_resolved": "57%"}, "Tauc gap": {"bar": "missed, with an error in a change of 23%, against a bar of 9% and 39% for predicting no change", "least_change_taken_as_resolved": "26%"}, "mean bond length": {"bar": "missed, with an error in a change of 2.7% among films, against a bar of 2% and 22% for predicting no change", "least_change_taken_as_resolved": "4%"}, "mean coordination number": {"bar": "missed, with an error in a change of 13% (15% among films), against a bar of 10% and 69% for predicting no change", "least_change_taken_as_resolved": "17%"}}}, "atoms_in_the_cell": {"Hf": 13, "O": 64, "Ta": 7, "Y": 7, "Zr": 5}, "density_g_per_cm3": 7.574, "youngs_modulus_gpa": 138.068, "mean_coordination": 6.375, "mean_bond_length_angstrom": 2.131, "formation_energy_ev_per_atom": -3.606, "bulk_modulus_gpa": 124.263, "shear_modulus_gpa": 52.505, "failures": [], "structure_from_the_learned_potential": {"cubic_cell_side_angstrom": 10.799, "positions_angstrom": {"Hf": [[3.553, 4.531, 10.588], [1.619, 2.292, 1.367], [7.677, 6.143, 7.007], [9.1, 7.864, 9.554], [1.037, 9.667, 7.36], [9.815, 7.71, 2.328], [9.457, 0.186, 3.286], [1.993, 7.558, 4.807], [1.511, 9.894, 2.054], [0.85, 5.13, 2.824], [6.702, 8.98, 1.795], [1.664, 7.791, 9.995], [2.82, 0.145, 10.082]], "O": [[8.085, 1.801, 2.92], [3.115, 6.493, 0.007], [9.331, 7.005, 7.756], [4.627, 7.216, 7.985], [6.324, 9.647, 10.786], [4.239, 6.903, 5.316], [0.914, 3.343, 6.264], [0.729, 1.026, 2.89], [10.531, 3.921, 3.981], [4.628, 0.767, 10.332], [8.797, 1.744, 9.778], [4.291, 3.998, 6.117], [8.517, 4.406, 10.662], [5.719, 2.007, 7.974], [2.473, 9.354, 8.789], [0.12, 4.159, 8.918], [2.907, 9.11, 0.458], [0.037, 8.972, 9.113], [7.759, 6.756, 3.058], [2.895, 9.345, 6.091], [5.322, 5.566, 2.803], [1.92, 6.64, 8.298], [8.386, 7.336, 0.607], [6.599, 4.709, 7.908], [6.928, 7.582, 5.788], [5.498, 4.861, 0.002], [7.787, 4.069, 2.187], [6.627, 5.039, 5.215], [5.739, 9.626, 8.25], [7.039, 2.408, 5.584], [5.314, 2.378, 3.32], [5.859, 10.744, 2.458], [1.877, 3.323, 3.183], [9.295, 0.656, 1.145], [2.899, 1.952, 4.882], [6.681, 1.997, 0.467], [8.553, 9.311, 2.291], [1.487, 4.49, 0.763], [7.96, 10.474, 4.548], [5.009, 0.096, 5.512], [3.681, 3.222, 1.386], [9.861, 1.612, 4.814], [10.396, 2.963, 0.944], [8.579, 9.895, 9.521], [1.973, 5.772, 5.812], [1.188, 0.435, 5.925], [10.771, 9.398, 3.31], [5.497, 8.272, 3.361], [10.677, 6.535, 10.028], [0.304, 0.688, 8.505], [3.265, 4.254, 8.626], [0.525, 8.286, 1.056], [2.658, 5.956, 3.176], [0.614, 8.125, 6.216], [7.204, 7.221, 8.959], [2.648, 8.767, 3.267], [0.276, 6.846, 3.785], [10.153, 5.726, 1.647], [0.871, 0.193, 0.288], [3.078, 0.959, 7.818], [2.975, 0.671, 1.591], [5.752, 7.372, 0.827], [9.05, 4.986, 6.17], [2.239, 2.192, 10.221]], "Ta": [[0.786, 2.33, 4.696], [5.939, 3.368, 6.816], [6.213, 6.634, 4.156], [8.4, 2.498, 1.068], [9.955, 0.291, 10.021], [10.422, 4.723, 10.66], [3.18, 0.513, 6.021]], "Y": [[6.636, 0.572, 9.376], [5.122, 8.741, 6.349], [0.149, 5.69, 7.066], [3.939, 4.002, 3.799], [8.416, 3.708, 4.38], [1.537, 2.626, 8.206], [3.818, 7.374, 1.974]], "Zr": [[6.468, 0.861, 4.245], [7.037, 5.604, 1.035], [3.459, 5.783, 7.205], [4.911, 1.52, 1.48], [5.575, 8.115, 9.572]]}}, "structure_relaxed_by_dft": {"cubic_cell_side_angstrom": 10.765, "positions_angstrom": {"Hf": [[3.519, 4.482, 10.511], [1.623, 2.256, 1.336], [7.676, 6.087, 7.009], [9.055, 7.856, 9.505], [1.014, 9.834, 7.478], [9.708, 7.633, 2.311], [9.469, 0.166, 3.364], [1.388, 7.985, 4.76], [1.523, 9.856, 2.028], [0.852, 5.084, 2.794], [6.725, 8.889, 1.774], [1.656, 7.736, 9.972], [2.841, 0.139, 10.06]], "O": [[8.11, 1.725, 2.935], [3.111, 6.458, 10.761], [9.336, 6.932, 7.757], [4.563, 7.194, 7.92], [6.304, 9.587, 10.734], [4.533, 6.679, 5.288], [1.108, 3.485, 6.194], [0.734, 0.966, 2.909], [10.53, 3.903, 3.997], [4.644, 0.746, 10.296], [8.78, 1.747, 9.767], [4.229, 4.017, 6.041], [8.486, 4.366, 10.635], [5.599, 1.988, 7.889], [2.485, 9.291, 8.81], [0.117, 4.124, 8.861], [2.879, 9.067, 0.501], [0.025, 9.034, 9.191], [7.761, 6.757, 2.992], [2.785, 9.35, 6.057], [5.401, 5.497, 2.751], [1.858, 6.654, 8.257], [8.334, 7.373, 0.595], [6.557, 4.665, 7.892], [7.015, 7.544, 5.773], [5.467, 4.795, 10.755], [7.782, 4.002, 2.203], [6.681, 4.948, 5.214], [5.693, 9.58, 8.183], [7.007, 2.349, 5.588], [5.364, 2.341, 3.3], [5.897, 10.669, 2.443], [1.864, 3.26, 3.145], [9.294, 0.604, 1.144], [2.962, 1.904, 4.81], [6.679, 1.958, 0.464], [8.564, 9.307, 2.351], [1.478, 4.442, 0.718], [7.994, 10.432, 4.638], [5.005, 0.019, 5.47], [3.689, 3.182, 1.38], [9.864, 1.633, 4.848], [10.374, 2.937, 0.957], [8.512, 9.875, 9.437], [1.888, 6.254, 5.717], [1.203, 0.599, 5.95], [0.061, 9.274, 3.467], [5.514, 8.216, 3.351], [10.631, 6.52, 10.006], [0.296, 0.77, 8.51], [3.211, 4.316, 8.53], [0.481, 8.291, 1.081], [2.68, 5.798, 3.012], [0.235, 8.534, 6.264], [7.164, 7.18, 8.915], [2.622, 8.752, 3.296], [0.096, 6.734, 3.788], [10.116, 5.691, 1.604], [0.909, 0.266, 0.286], [3.022, 0.861, 7.849], [2.985, 0.646, 1.581], [5.718, 7.319, 0.802], [9.045, 4.885, 6.204], [2.314, 2.233, 10.168]], "Ta": [[0.853, 2.332, 4.698], [5.874, 3.377, 6.75], [6.206, 6.556, 4.195], [8.388, 2.468, 1.074], [9.909, 0.271, 10.03], [10.385, 4.696, 10.609], [3.215, 0.501, 6.017]], "Y": [[6.6, 0.559, 9.295], [5.143, 8.667, 6.281], [0.157, 5.614, 7.048], [3.959, 3.962, 3.681], [8.434, 3.626, 4.408], [1.593, 2.652, 8.153], [3.806, 7.331, 2.025]], "Zr": [[6.484, 0.814, 4.245], [6.972, 5.543, 1.058], [3.398, 5.844, 7.042], [4.929, 1.473, 1.484], [5.521, 8.07, 9.535]]}}, "run_times": ["melt and quench on the learned potential PET-MAD-S 1.6 (with VASP's single points, to correct its pressure), 6 runs (96 to 102 atoms): 4,889 to 6,079 s each on 4 vCPUs (AMD EPYC).", "r²SCAN+rVV10 relaxation in VASP, 6 runs (96 to 102 atoms): 326 to 1,006 s each on 16 vCPUs (AMD EPYC).", "r²SCAN response to a field in VASP, 4 runs (98 to 102 atoms): 1,701 to 3,411 s each on 16 vCPUs (AMD EPYC).", "r²SCAN+rVV10 force constants in VASP, 4 runs (98 to 102 atoms): 578 to 1,000 s each on 16 vCPUs (AMD EPYC).", "r²SCAN+rVV10 elastic constants in VASP, 6 runs (96 to 102 atoms): 1,036 to 1,556 s each on 16 vCPUs (AMD EPYC).", "HSE06 levels in VASP, 4 runs (98 to 102 atoms): 296 to 450 s each on 16 vCPUs (AMD EPYC).", "r²SCAN optical spectrum in VASP, 4 runs (98 to 102 atoms): 888 to 1,417 s each on 16 vCPUs (AMD EPYC)."]}